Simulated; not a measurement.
{"material": "amorphous In₅₅Zn₄₅ oxide", "nominal_atomic_percent": {"In": 24.18, "O": 56.04, "Zn": 19.78}, "how_its_cells_were_made": "The learned potential PET-MAD-S 1.6 cooled 6 melts of about 99 atoms (starting temperature 2900 to 3400 K) at 65 to 220 K/ps, with its pressure corrected to DFT's, to 45% of their starting temperature, and then to 300 K in a few ps. VASP, in r²SCAN+rVV10 without spin, then relaxed each glass's atoms and volume at 0 K. Springs kept the hot anions from pairing. So fast a quench leaves more disorder than a real glass has, and the composition may really crystallise or unmix.", "cell": "Number 6 of 6. One cell's values scatter about the glass's.", "atoms_in_the_cell": {"In": 24, "O": 56, "Zn": 20}, "structure": {"method": "A learned potential's quench, last relaxed in r²SCAN+rVV10 by our DFT code.", "cubic_cell_side_angstrom": 10.843, "positions_angstrom": {"In": [[0.69, 5.01, 5.5], [9.2, 10.23, 4.3], [8.74, 5.1, 7.92], [9.27, 2.53, 5.78], [2.4, 7.44, 1.34], [5.75, 2.9, 7.74], [7.86, 8.21, 9.68], [2.79, 4.24, 10.68], [6.61, 5.31, 5.29], [10.3, 6.5, 0.32], [3.37, 6.79, 4.52], [5.33, 4.96, 2.1], [5.43, 2.36, 0.19], [7.87, 7.54, 2.37], [1.61, 1.55, 5.79], [3.26, 9.01, 6.98], [3.0, 1.49, 8.74], [5.29, 10.26, 9.68], [9.02, 7.75, 6.28], [7.83, 0.01, 1.21], [8.47, 2.14, 9.28], [7.46, 10.72, 7.33], [1.9, 9.92, 3.64], [0.21, 10.01, 8.5]], "O": [[8.48, 1.45, 4.17], [0.29, 0.5, 4.5], [1.34, 8.53, 7.57], [2.17, 3.07, 4.19], [4.66, 5.27, 4.06], [6.07, 6.89, 1.69], [1.21, 0.8, 7.78], [6.46, 9.18, 8.27], [8.0, 4.01, 6.25], [9.28, 0.85, 10.64], [9.6, 10.61, 2.29], [9.22, 9.06, 8.19], [0.36, 3.18, 6.54], [1.44, 5.97, 3.62], [9.93, 3.71, 9.25], [3.98, 0.82, 10.56], [0.95, 10.34, 10.52], [3.4, 2.29, 6.73], [10.24, 6.08, 6.79], [6.45, 1.37, 1.74], [4.0, 10.57, 8.07], [0.96, 5.01, 0.95], [6.85, 9.35, 2.96], [7.27, 3.84, 8.85], [6.2, 1.29, 6.48], [10.25, 3.84, 4.11], [1.1, 7.51, 10.47], [2.37, 0.47, 2.23], [1.54, 2.56, 10.03], [2.01, 5.03, 8.8], [7.83, 9.52, 5.68], [6.21, 6.85, 9.56], [6.51, 1.24, 9.34], [8.8, 6.21, 9.78], [2.48, 5.84, 6.12], [7.0, 4.13, 3.5], [6.67, 9.48, 0.18], [7.41, 6.59, 7.03], [9.5, 6.16, 2.3], [4.79, 2.06, 4.14], [4.3, 3.26, 9.32], [3.89, 8.84, 0.37], [3.7, 5.96, 0.65], [3.8, 7.26, 8.31], [7.59, 6.99, 4.42], [9.04, 1.21, 7.45], [0.88, 8.58, 2.31], [5.09, 4.55, 6.62], [6.58, 4.05, 0.71], [10.25, 8.46, 4.73], [2.93, 10.5, 5.38], [0.09, 2.57, 1.65], [9.09, 8.31, 0.67], [4.79, 8.01, 5.77], [3.9, 3.35, 1.47], [3.45, 8.3, 3.08]], "Zn": [[0.83, 3.47, 8.37], [5.29, 8.71, 1.8], [0.38, 1.24, 0.26], [3.34, 2.03, 2.81], [10.82, 7.2, 3.44], [3.59, 5.3, 7.62], [1.08, 4.07, 2.79], [3.92, 3.65, 5.09], [10.67, 3.68, 0.13], [8.77, 4.61, 3.22], [1.63, 6.96, 8.64], [6.33, 8.59, 4.72], [6.95, 5.26, 10.23], [4.51, 0.86, 5.69], [10.22, 1.64, 3.09], [4.47, 7.19, 10.19], [6.65, 2.15, 3.53], [10.61, 9.49, 0.98], [5.74, 7.39, 7.61], [2.76, 10.46, 0.57]]}}, "density": {"method": "The volume that VASP's r²SCAN+rVV10 gave after the learned potential's quench.", "known_error": "It was 4% from the measured density (root mean square) in 45 oxide glasses and dense films.", "g_per_cm3": 6.46}, "thermal_conductivity": {"method": "Calculated by the harmonic theory of Allen and Feldman, in r²SCAN+rVV10 without spin, by our plane-wave PAW DFT code. That relaxed the cell's atoms again at its volume, to 0.003 eV/Å, and found its force constants by perturbation theory, at 500 eV and Γ. They were interpolated to 4×4×4 wavevectors, with the long-ranged forces of the Born charges. A mode's diffusivity sums its couplings to the others by the heat flux, and we gave that sum's delta function a Gaussian's standard deviation of 0.94 meV, which is four spacings of the lower half of the modes. The modes have Bose–Einstein statistics, and the structure is frozen at every temperature. Anharmonicity, the long free paths of sound waves, any electrons' heat and a film's interfaces are left out.", "known_error": "It usually reads low, and it failed its check on films. For about 55 bulk oxide glasses at room temperature, it gave a median 0.8 of the measured value, and 0.65 to 1.1 for eight in ten. About a quarter of those were measured as diffusivities, which we multiplied by our own heat capacities. For 19 oxide and nitride films the median was 0.8 too, but that range was 0.5 to 1.6, and it predicted the changes between one laboratory's films no better than assuming none. In–Zn and In–Ga–Zn oxides read 0.45 to 0.75, and no oxide of Hf or Zr could be checked. Other temperatures are nearly unchecked, and the cold values can be much lower still, as Si₃N₄'s was at 100 K.", "at_300_k_w_per_m_k": 0.812, "along_x_y_and_z_at_300_k_w_per_m_k": [0.783, 0.798, 0.857], "by_temperature_w_per_m_k": {"100 K": 0.473, "150 K": 0.613, "200 K": 0.707, "250 K": 0.77, "300 K": 0.812, "400 K": 0.862, "500 K": 0.888, "600 K": 0.904}}, "dielectric_response": {"method": "Perturbation theory in r²SCAN+rVV10 by our DFT code, on a shifted 2×2×2 mesh, with the ions' part from the harmonic modes at Γ. One soft mode can dominate that part in a cell.", "known_error": "These weren't themselves checked against measurements. In 356 oxide cells both constants were a median 2% above those of a method in VASP, whose static constant erred by about 25% against measured oxides. That one was 1.6 to 1.8 times too high for five of nine films with much La or Zr, and only 0.4 to 0.6 of the four highest measured constants, those of Nb₂O₅, SrTa₂O₆, LaLuO₃ and a bismuth borate.", "electronic_dielectric_constant": 4.6, "static_dielectric_constant": 18.2, "mean_born_charges_e": {"In": 3.22, "O": -2.14, "Zn": 2.13}}, "notes_on_the_results": {"remarks": ["2 of the 6 melts showed Bragg peaks at first, and ended amorphous only when cooled again, faster."]}, "run_times": ["r²SCAN+rVV10 relaxation, perturbation theory with a field and Allen–Feldman sums in our DFT code (100 atoms): 697 s on 16 vCPUs (AMD EPYC)."]}